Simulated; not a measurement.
{"formula": "Hg0.257Cd0.743Te", "space_group": "F-43m", "property": "random alloy", "of": {"alloy": "Hg1-xCdxTe", "x": 0.743}, "method": {"name": "r²SCAN+rVV10 on a special quasirandom cell of 70 atoms, at 0 K and without the entropy of mixing; the gap is HSE06's without spin–orbit coupling, self-consistent on one k-point, plus what a dense mesh adds in the end members, and with degenerate band edges averaged", "program": "The DFT code, and icet 4.0 for the arrangement", "known_error": "In our tests on 14 alloys of tetrahedral semiconductors, the gap (with spin–orbit coupling, where that was calculated) was on average 0.2 eV narrower than the measured one (mostly at low temperature); outside the nitrides the bowing was on average 0.1 eV off, and usually too small; and six alloys' interaction parameters lay on average 0.03 eV from those fitted to phase diagrams, usually above."}, "notes": ["The gap with spin–orbit coupling is HSE06's, less the 0.26 eV that the coupling takes from the end members' gaps in r²SCAN+rVV10, in proportion.", "HgTe's gap counts as negative, since its bands are inverted.", "The distances are means over each shared site's 4 nearest atoms.", "The formation energy is relative to hcp Cd, solid Hg and trigonal Te.", "Our list of phases has no other structure of this formula, so none was compared."], "values": {"band_gap_eV": 1.1, "band_gap_with_spin_orbit_eV": 0.84, "gap_type": "direct", "valence_top_at": "Γ", "conduction_bottom_at": "Γ", "bowing_at_this_x_eV": 0.21, "end_members_gaps_in_this_structure_eV": {"HgTe": -0.09, "CdTe": 1.57}, "mixing_energy_meV_per_atom": 2.8, "interaction_parameter_eV_per_shared_site": 0.029, "formation_energy_eV_per_atom": -0.422, "density_g_per_cm3": 6.3, "volume_Å3_per_atom": 34.64, "volume_above_vegards_law_percent": -0.1, "mean_nearest_neighbour_distances_Å": {"Hg–Te": 2.83, "Cd–Te": 2.82}}, "structure": {"cell": {"a": 6.519}, "sites": [[{"Hg": 0.257, "Cd": 0.743}, "4a", 0, 0, 0], ["Te", "4c", 0.25, 0.25, 0.25]], "relaxed_in": "r²SCAN+rVV10", "starting_structure": "one between the relaxed HgTe and CdTe, both begun in the structure of HgTe, which is a measured one from the Crystallography Open Database"}, "ground_state": {"method": "r²SCAN+rVV10", "program": "dft", "energy_above_hull_meV_per_atom": 3}, "notes_on_the_results": {"notes": ["The structure is the supercell's average, in HgTe's symmetry, and the atoms lie up to 0.02 Å from its sites. A learned potential took the relaxation's first steps, and DFT finished it."]}, "run_times": {"this_property": ["r²SCAN+rVV10 single point, 8 runs (2 atoms): from 2 s (8×8×8 k-mesh) to 38 s (9×9×9 k-mesh, spin-polarised, light settings) on 4 vCPUs, summing to 88 s.", "r²SCAN+rVV10 relaxation, 3 runs (2 atoms): from 6 s (5×5×5 k-mesh, 5 steps) to 98 s (11×11×11 k-mesh, 7 steps) on 4 vCPUs, summing to 2.0 min.", "r²SCAN+rVV10 relaxation (70 atoms, 2×2×2 k-mesh, 4 steps): 13 min on 16 vCPUs (AMD EPYC).", "r²SCAN+rVV10 single point with band energies, 7 runs (2 atoms): from 2 s (5×5×5 k-mesh, bands at 2 k-points) to 19 s (9×9×9 k-mesh, bands at 108 k-points) on 4 vCPUs, summing to 51 s.", "r²SCAN+rVV10 single point with band energies (70 atoms, 1 k-point, bands at 1 k-point): 2.9 min on 16 vCPUs (Intel Xeon).", "r²SCAN+rVV10 single point with density of states (2 atoms, 2,000 k-points): 17 s on 4 vCPUs (Intel Xeon).", "r²SCAN+rVV10+SOC single point with density of states (2 atoms, 2,000 k-points): 9 s on 16 vCPUs (Intel Xeon).", "r²SCAN+rVV10+SOC single point with band energies, 3 runs (2 atoms): from 13 s (35 k-points, bands at 1 k-point) to 50 s (2,000 k-points, bands at 8 k-points) on 4 vCPUs (Intel Xeon), summing to 77 s.", "The learned potential PET-MAD, relaxations of the shaken end members, with the choice of their supercell (70 atoms): 30 s on 4 vCPUs (Intel Xeon).", "HSE06 single point with band energies, 4 runs (2 atoms, bands at 1 k-point): from 8 s to 21 s (both of those: 6×6×6 k-mesh) on 16 vCPUs, summing to 57 s.", "icet and the learned potential PET-MAD, search for a special quasirandom structure, and its relaxation to start DFT from (70 atoms): 12 s on 4 vCPUs (AMD EPYC).", "HSE06 single point with unfolded bands (70 atoms, 1 k-point, bands at 1 k-point): 11 min on 32 vCPUs (AMD EPYC).", "Together these used 11 vCPU-hours.", "Of these, the runs added for a random alloy's supercell used 10 vCPU-hours.", "Its runs, timed or not, include those on its pure end members."]}}